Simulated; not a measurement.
{"material": "amorphous Si₀.₉Al₀.₁O₁.₉₅ on 4H-SiC", "family": "amorphous insulators on GaN and silicon carbide", "design": {"channel": "4H-SiC", "host": "Si", "guest": "Al", "share": 0.1, "nitrogen": 0}, "what": "one periodic stack of amorphous Si₀.₉Al₀.₁O₁.₉₅ and 4H-SiC(0001), with two interfaces", "formula": "Al4C120H24O84Si153", "method": "Quenched from the melt with the learned potential PET-MAD, and partly relaxed in r²SCAN with the channel's inner planes held. The barriers use this stack's line-up, HSE06 edges for the channel, and dielectric-dependent PBE0 edges for the vibrating glass. The channel is two mirrored halves, whose backs are capped with hydrogen and face each other across a gap.", "check_against_measurements": {"summary": "Barriers for holes were compared with 18 photoemission values from three groups, mostly of simple oxides on GaN. A change of insulator within one group's values was 0.63 eV off, against 1.03 eV for predicting no change, but among the metal oxides alone it was hardly better than predicting no change. Barriers for electrons failed the same check (1.6 eV off, no better than no change), and oxynitrides, the interface's own dipole and the other properties are unchecked.", "properties": {"barrier for holes": {"bar": "missed, with an error in a change of 0.63 eV, where 0.5 was allowed and predicting no change gives 1.03", "least_change_taken_as_resolved": "0.65 eV"}}, "failed": {"barrier for electrons": "an error in a change of 1.63 eV, against a bar of 0.50 and 1.60 for predicting no change"}}, "known_limit": "Against 12 measured cases on GaN and SiC, ten of this method's conduction edges were within about 0.8 eV, as often high as low. MgO's was about 3 eV too low, and that of an oxide of Al and Ti 1.5 eV too high. So a change in the barrier for electrons between insulators was no better than predicting none.", "caveats": ["By our own rule, a cell is partly crystallised if its cations' strongest Bragg peak is over half a perfect crystal's. Glassy ones have 0.15 to 0.4 of it, and some lie between.", "The hybrid's gaps of these glasses can miss those of real films by about 2 eV either way. Silica's is 9.9 eV against a measured 8.9 (Afanas'ev and Stesmans, 2000), and MgO's barriers on GaN are 2.3 eV for holes and 0.1 for electrons, against a measured 1.2 and 2.8 (Supardan and colleagues, 2019)."], "against_photoemission": "This very pair wasn't compared. In the check's SiO₂ on 4H-SiC, the insulator's conduction edge over the channel's valence edge is 0.13 eV above one group's measured value, and the barrier for holes is 0.88 eV above one group's measured value. This design may miss by another amount.", "quench_ps": 13.8, "partly_crystallised": false, "strongest_bragg_peak_of_the_cations": 0.289, "barriers_ev": {"electrons": 3.558, "holes": 2.628}, "r2scan_gap_at_one_k_point_ev": 1.503, "largest_force_left_ev_angstrom": 0.085, "structure_from_learned_potential": {"lattice_angstrom": [[9.228, 5.328, 0.0], [-9.228, 5.328, 0.0], [0.0, 0.0, 45.413]], "sites_fractional": [["Si", 0.0011, 0.5114, 0.6034], ["Si", 0.1638, 0.8474, 0.6036], ["Si", 0.9944, 0.0059, 0.6045], ["Si", 0.1679, 0.344, 0.6043], ["Si", 0.3402, 0.6716, 0.6019], ["Si", 0.334, 0.1787, 0.606], ["Si", 0.5065, 0.5066, 0.6047], ["Si", 0.6697, 0.8429, 0.6024], ["Si", 0.4998, 0.0011, 0.6041], ["Si", 0.6677, 0.3394, 0.6026], ["Si", 0.8323, 0.6701, 0.6029], ["Si", 0.8358, 0.1754, 0.6016], ["C", 0.1715, 0.6782, 0.5909], ["C", 0.3356, 0.0098, 0.5914], ["C", 0.1649, 0.1717, 0.5915], ["C", 0.338, 0.5039, 0.5898], ["C", 0.5027, 0.8396, 0.5885], ["C", 0.4998, 0.3383, 0.5899], ["C", 0.6674, 0.6738, 0.5898], ["C", 0.834, 0.0071, 0.5881], ["C", 0.6646, 0.17, 0.5904], ["C", 0.8335, 0.505, 0.5885], ["C", 0.996, 0.839, 0.5897], ["C", 0.002, 0.3433, 0.5896], ["Si", 0.1675, 0.6691, 0.5484], ["Si", 0.3339, 0.0021, 0.5487], ["Si", 0.1663, 0.1674, 0.5489], ["Si", 0.3345, 0.5002, 0.5482], ["Si", 0.5007, 0.8345, 0.5475], ["Si", 0.4993, 0.3339, 0.5483], ["Si", 0.6664, 0.6676, 0.5481], ["Si", 0.8337, 0.0008, 0.5474], ["Si", 0.6658, 0.1669, 0.5481], ["Si", 0.8332, 0.5007, 0.5476], ["Si", 0.9989, 0.8342, 0.548], ["Si", 0.0005, 0.3351, 0.5481], ["C", 0.1667, 0.5, 0.5343], ["C", 0.3333, 0.8333, 0.5343], ["C", 0.1667, 1.0, 0.5343], ["C", 0.3333, 0.3333, 0.5343], ["C", 0.5, 0.6667, 0.5343], ["C", 0.5, 0.1667, 0.5343], ["C", 0.6667, 0.5, 0.5343], ["C", 0.8333, 0.8333, 0.5343], ["C", 0.6667, 1.0, 0.5343], ["C", 0.8333, 0.3333, 0.5343], ["C", 0.0, 0.6667, 0.5343], ["C", 0.0, 0.1667, 0.5343], ["Si", 0.1667, 0.5, 0.4926], ["Si", 0.3333, 0.8333, 0.4926], ["Si", 0.1667, 1.0, 0.4926], ["Si", 0.3333, 0.3333, 0.4926], ["Si", 0.5, 0.6667, 0.4926], ["Si", 0.5, 0.1667, 0.4926], ["Si", 0.6667, 0.5, 0.4926], ["Si", 0.8333, 0.8333, 0.4926], ["Si", 0.6667, 1.0, 0.4926], ["Si", 0.8333, 0.3333, 0.4926], ["Si", 0.0, 0.6667, 0.4926], ["Si", 0.0, 0.1667, 0.4926], ["C", 0.1667, 0.6667, 0.4787], ["C", 0.3333, 0.0, 0.4787], ["C", 0.1667, 0.1667, 0.4787], ["C", 0.3333, 0.5, 0.4787], ["C", 0.5, 0.8333, 0.4787], ["C", 0.5, 0.3333, 0.4787], ["C", 0.6667, 0.6667, 0.4787], ["C", 0.8333, 0.0, 0.4787], ["C", 0.6667, 0.1667, 0.4787], ["C", 0.8333, 0.5, 0.4787], ["C", 0.0, 0.8333, 0.4787], ["C", 0.0, 0.3333, 0.4787], ["Si", 0.1667, 0.6667, 0.4371], ["Si", 0.3333, 0.0, 0.4371], ["Si", 0.1667, 0.1667, 0.4371], ["Si", 0.3333, 0.5, 0.4371], ["Si", 0.5, 0.8333, 0.4371], ["Si", 0.5, 0.3333, 0.4371], ["Si", 0.6667, 0.6667, 0.4371], ["Si", 0.8333, 0.0, 0.4371], ["Si", 0.6667, 0.1667, 0.4371], ["Si", 0.8333, 0.5, 0.4371], ["Si", 0.0, 0.8333, 0.4371], ["Si", 0.0, 0.3333, 0.4371], ["C", 1.0, 0.5, 0.4234], ["C", 0.1667, 0.8333, 0.4234], ["C", 0.0, 0.0, 0.4234], ["C", 0.1667, 0.3333, 0.4234], ["C", 0.3333, 0.6667, 0.4234], ["C", 0.3333, 0.1667, 0.4234], ["C", 0.5, 0.5, 0.4234], ["C", 0.6667, 0.8333, 0.4234], ["C", 0.5, 1.0, 0.4234], ["C", 0.6667, 0.3333, 0.4234], ["C", 0.8333, 0.6667, 0.4234], ["C", 0.8333, 0.1667, 0.4234], ["Si", 1.0, 0.5, 0.3817], ["Si", 0.1667, 0.8333, 0.3817], ["Si", 0.0, 0.0, 0.3817], ["Si", 0.1667, 0.3333, 0.3817], ["Si", 0.3333, 0.6667, 0.3817], ["Si", 0.3333, 0.1667, 0.3817], ["Si", 0.5, 0.5, 0.3817], ["Si", 0.6667, 0.8333, 0.3817], ["Si", 0.5, 1.0, 0.3817], ["Si", 0.6667, 0.3333, 0.3817], ["Si", 0.8333, 0.6667, 0.3817], ["Si", 0.8333, 0.1667, 0.3817], ["C", 0.1667, 0.6667, 0.3678], ["C", 0.3333, 0.0, 0.3678], ["C", 0.1667, 0.1667, 0.3678], ["C", 0.3333, 0.5, 0.3678], ["C", 0.5, 0.8333, 0.3678], ["C", 0.5, 0.3333, 0.3678], ["C", 0.6667, 0.6667, 0.3678], ["C", 0.8333, 0.0, 0.3678], ["C", 0.6667, 0.1667, 0.3678], ["C", 0.8333, 0.5, 0.3678], ["C", 0.0, 0.8333, 0.3678], ["C", 0.0, 0.3333, 0.3678], ["H", 0.1667, 0.6667, 0.3442], ["H", 0.3333, 0.0, 0.3442], ["H", 0.1667, 0.1667, 0.3442], ["H", 0.3333, 0.5, 0.3442], ["H", 0.5, 0.8333, 0.3442], ["H", 0.5, 0.3333, 0.3442], ["H", 0.6667, 0.6667, 0.3442], ["H", 0.8333, 0.0, 0.3442], ["H", 0.6667, 0.1667, 0.3442], ["H", 0.8333, 0.5, 0.3442], ["H", 0.0, 0.8333, 0.3442], ["H", 0.0, 0.3333, 0.3442], ["Si", 0.9996, 0.495, 0.0026], ["Si", 0.1665, 0.8278, 0.0007], ["Si", 0.0015, 0.994, 0.9979], ["Si", 0.1675, 0.3334, 0.0005], ["Si", 0.3259, 0.6599, 0.0011], ["Si", 0.3381, 0.1654, 0.9996], ["Si", 0.4974, 0.4992, 0.9992], ["Si", 0.6664, 0.8383, 0.996], ["Si", 0.5003, 0.9986, 0.0068], ["Si", 0.6647, 0.3353, 0.0017], ["Si", 0.8351, 0.6559, 0.9972], ["Si", 0.8452, 0.1715, 0.9991], ["C", 0.1647, 0.6644, 0.0155], ["C", 0.3326, 0.9967, 0.0145], ["C", 0.1681, 0.1638, 0.0123], ["C", 0.3336, 0.4993, 0.0144], ["C", 0.4985, 0.8298, 0.013], ["C", 0.498, 0.3334, 0.0147], ["C", 0.6697, 0.6688, 0.0102], ["C", 0.8347, 0.999, 0.0117], ["C", 0.6699, 0.1663, 0.0122], ["C", 0.8332, 0.4964, 0.0151], ["C", 0.999, 0.8271, 0.0126], ["C", 0.0026, 0.332, 0.0162], ["Si", 0.1659, 0.666, 0.0563], ["Si", 0.3326, 0.9994, 0.0564], ["Si", 0.1667, 0.1662, 0.0547], ["Si", 0.3331, 0.4995, 0.0557], ["Si", 0.5, 0.8322, 0.0558], ["Si", 0.4991, 0.334, 0.0557], ["Si", 0.6681, 0.6678, 0.0539], ["Si", 0.834, 0.9996, 0.0544], ["Si", 0.6681, 0.1672, 0.0558], ["Si", 0.8333, 0.5003, 0.056], ["Si", 0.999, 0.8315, 0.0548], ["Si", 0.0006, 0.3328, 0.0564], ["C", 0.1667, 0.5, 0.0692], ["C", 0.3333, 0.8333, 0.0692], ["C", 0.1667, 1.0, 0.0692], ["C", 0.3333, 0.3333, 0.0692], ["C", 0.5, 0.6667, 0.0692], ["C", 0.5, 0.1667, 0.0692], ["C", 0.6667, 0.5, 0.0692], ["C", 0.8333, 0.8333, 0.0692], ["C", 0.6667, 1.0, 0.0692], ["C", 0.8333, 0.3333, 0.0692], ["C", 0.0, 0.6667, 0.0692], ["C", 0.0, 0.1667, 0.0692], ["Si", 0.1667, 0.5, 0.1109], ["Si", 0.3333, 0.8333, 0.1109], ["Si", 0.1667, 1.0, 0.1109], ["Si", 0.3333, 0.3333, 0.1109], ["Si", 0.5, 0.6667, 0.1109], ["Si", 0.5, 0.1667, 0.1109], ["Si", 0.6667, 0.5, 0.1109], ["Si", 0.8333, 0.8333, 0.1109], ["Si", 0.6667, 1.0, 0.1109], ["Si", 0.8333, 0.3333, 0.1109], ["Si", 0.0, 0.6667, 0.1109], ["Si", 0.0, 0.1667, 0.1109], ["C", 0.1667, 0.6667, 0.1248], ["C", 0.3333, 0.0, 0.1248], ["C", 0.1667, 0.1667, 0.1248], ["C", 0.3333, 0.5, 0.1248], ["C", 0.5, 0.8333, 0.1248], ["C", 0.5, 0.3333, 0.1248], ["C", 0.6667, 0.6667, 0.1248], ["C", 0.8333, 0.0, 0.1248], ["C", 0.6667, 0.1667, 0.1248], ["C", 0.8333, 0.5, 0.1248], ["C", 0.0, 0.8333, 0.1248], ["C", 0.0, 0.3333, 0.1248], ["Si", 0.1667, 0.6667, 0.1663], ["Si", 0.3333, 0.0, 0.1663], ["Si", 0.1667, 0.1667, 0.1663], ["Si", 0.3333, 0.5, 0.1663], ["Si", 0.5, 0.8333, 0.1663], ["Si", 0.5, 0.3333, 0.1663], ["Si", 0.6667, 0.6667, 0.1663], ["Si", 0.8333, 0.0, 0.1663], ["Si", 0.6667, 0.1667, 0.1663], ["Si", 0.8333, 0.5, 0.1663], ["Si", 0.0, 0.8333, 0.1663], ["Si", 0.0, 0.3333, 0.1663], ["C", 1.0, 0.5, 0.1801], ["C", 0.1667, 0.8333, 0.1801], ["C", 0.0, 0.0, 0.1801], ["C", 0.1667, 0.3333, 0.1801], ["C", 0.3333, 0.6667, 0.1801], ["C", 0.3333, 0.1667, 0.1801], ["C", 0.5, 0.5, 0.1801], ["C", 0.6667, 0.8333, 0.1801], ["C", 0.5, 1.0, 0.1801], ["C", 0.6667, 0.3333, 0.1801], ["C", 0.8333, 0.6667, 0.1801], ["C", 0.8333, 0.1667, 0.1801], ["Si", 1.0, 0.5, 0.2218], ["Si", 0.1667, 0.8333, 0.2218], ["Si", 0.0, 0.0, 0.2218], ["Si", 0.1667, 0.3333, 0.2218], ["Si", 0.3333, 0.6667, 0.2218], ["Si", 0.3333, 0.1667, 0.2218], ["Si", 0.5, 0.5, 0.2218], ["Si", 0.6667, 0.8333, 0.2218], ["Si", 0.5, 1.0, 0.2218], ["Si", 0.6667, 0.3333, 0.2218], ["Si", 0.8333, 0.6667, 0.2218], ["Si", 0.8333, 0.1667, 0.2218], ["C", 0.1667, 0.6667, 0.2357], ["C", 0.3333, 0.0, 0.2357], ["C", 0.1667, 0.1667, 0.2357], ["C", 0.3333, 0.5, 0.2357], ["C", 0.5, 0.8333, 0.2357], ["C", 0.5, 0.3333, 0.2357], ["C", 0.6667, 0.6667, 0.2357], ["C", 0.8333, 0.0, 0.2357], ["C", 0.6667, 0.1667, 0.2357], ["C", 0.8333, 0.5, 0.2357], ["C", 0.0, 0.8333, 0.2357], ["C", 0.0, 0.3333, 0.2357], ["H", 0.1667, 0.6667, 0.2592], ["H", 0.3333, 0.0, 0.2592], ["H", 0.1667, 0.1667, 0.2592], ["H", 0.3333, 0.5, 0.2592], ["H", 0.5, 0.8333, 0.2592], ["H", 0.5, 0.3333, 0.2592], ["H", 0.6667, 0.6667, 0.2592], ["H", 0.8333, 0.0, 0.2592], ["H", 0.6667, 0.1667, 0.2592], ["H", 0.8333, 0.5, 0.2592], ["H", 0.0, 0.8333, 0.2592], ["H", 0.0, 0.3333, 0.2592], ["O", 0.0494, 0.745, 0.6903], ["O", 0.6266, 0.3379, 0.7368], ["O", 0.4361, 0.561, 0.9093], ["O", 0.7908, 0.4422, 0.8291], ["O", 0.8863, 0.2039, 0.9644], ["O", 0.3012, 0.3696, 0.8654], ["Si", 0.1791, 0.8845, 0.6723], ["O", 0.6831, 0.0967, 0.9309], ["O", 0.659, 0.3016, 0.8757], ["O", 0.7977, 0.3697, 0.922], ["Si", 0.1017, 0.5404, 0.896], ["O", 0.5876, 0.165, 0.8241], ["Si", 0.9238, 0.1107, 0.7615], ["O", 0.3059, 0.3913, 0.8057], ["O", 0.3466, 0.7165, 0.8205], ["Si", 0.5155, 0.3285, 0.7624], ["Si", 0.425, 0.8189, 0.6584], ["O", 0.6819, 0.8705, 0.639], ["Si", 0.4817, 0.4657, 0.9289], ["Si", 0.1641, 0.9841, 0.8275], ["Si", 0.7061, 0.9573, 0.8712], ["O", 0.1634, 0.2234, 0.687], ["O", 0.5844, 0.5924, 0.7368], ["O", 0.4344, 0.3535, 0.6923], ["O", 0.0939, 0.9207, 0.8593], ["O", 0.0009, 0.5348, 0.6382], ["O", 0.1756, 0.3698, 0.6391], ["O", 0.6023, 0.4705, 0.7833], ["O", 0.9911, 0.0094, 0.7537], ["Si", 0.1771, 0.6014, 0.8143], ["O", 0.2229, 0.0128, 0.9186], ["O", 0.1515, 0.6758, 0.919], ["O", 0.3342, 0.1994, 0.6421], ["O", 0.7328, 0.1183, 0.8784], ["O", 0.1585, 0.3479, 0.9649], ["O", 0.8096, 0.7418, 0.7712], ["Si", 0.599, 0.925, 0.9316], ["Si", 0.979, 0.8674, 0.7701], ["Si", 0.2662, 0.757, 0.9446], ["O", 0.6312, 0.0549, 0.7287], ["O", 0.3657, 0.3001, 0.9222], ["O", 0.9163, 0.1979, 0.7328], ["Si", 0.3682, 0.1522, 0.9287], ["O", 0.3038, 0.9683, 0.8184], ["Si", 0.4414, 0.4562, 0.7209], ["O", 0.2434, 0.7128, 0.7251], ["O", 0.5041, 0.7868, 0.7455], ["O", 0.6456, 0.5044, 0.9218], ["Si", 0.5977, 0.9526, 0.7575], ["Si", 0.9223, 0.5797, 0.8454], ["O", 0.0912, 0.4766, 0.6894], ["Si", 0.3409, 0.3199, 0.8346], ["O", 0.0245, 0.2292, 0.7859], ["Si", 0.76, 0.4156, 0.7135], ["O", 0.0029, 0.4826, 0.9668], ["O", 0.6118, 0.8943, 0.8406], ["Si", 0.9285, 0.8397, 0.8721], ["O", 0.6194, 0.8609, 0.9009], ["Al", 0.0812, 0.6077, 0.6709], ["O", 0.38, 0.3355, 0.7468], ["O", 0.1739, 0.5289, 0.7812], ["Si", 0.8223, 0.0193, 0.6524], ["Si", 0.6762, 0.207, 0.9033], ["O", 0.0761, 0.8159, 0.7534], ["Si", 0.6351, 0.3151, 0.8418], ["Si", 0.3691, 0.5346, 0.8763], ["Si", 0.4572, 0.0679, 0.8018], ["O", 0.4411, 0.1783, 0.7796], ["Si", 0.6392, 0.6308, 0.7722], ["O", 0.3009, 0.6544, 0.9659], ["O", 0.9314, 0.8152, 0.907], ["O", 0.8355, 0.1644, 0.6375], ["O", 0.4925, 0.973, 0.6407], ["O", 0.8436, 0.6211, 0.9617], ["O", 0.5398, 0.5094, 0.6407], ["O", 0.6567, 0.3488, 0.9669], ["O", 0.4917, 0.6265, 0.8521], ["O", 0.4273, 0.8795, 0.9365], ["O", 0.3605, 0.1474, 0.9655], ["Al", 0.0564, 0.908, 0.9334], ["O", 0.7755, 0.2858, 0.6974], ["O", 0.7209, 0.5, 0.6876], ["O", 0.3494, 0.5362, 0.7116], ["O", 0.4806, 0.4994, 0.9641], ["O", 0.1771, 0.8231, 0.9643], ["O", 0.6714, 0.3567, 0.6385], ["O", 0.9798, 0.536, 0.8749], ["O", 0.5693, 0.6965, 0.796], ["O", 0.8586, 0.6845, 0.8546], ["O", 0.8174, 0.6509, 0.639], ["O", 0.0648, 0.6565, 0.823], ["Si", 0.1504, 0.3805, 0.7986], ["O", 0.2478, 0.5827, 0.8782], ["Si", 0.2988, 0.2063, 0.6772], ["Si", 0.5077, 0.7361, 0.8257], ["O", 0.4984, 0.968, 0.7821], ["O", 0.2607, 0.0402, 0.6879], ["O", 0.7999, 0.0422, 0.6865], ["O", 0.036, 0.9141, 0.8035], ["O", 0.0563, 0.3946, 0.916], ["Si", 0.6832, 0.5024, 0.6534], ["Al", 0.0701, 0.6907, 0.7295], ["Al", 0.1582, 0.3755, 0.6764], ["O", 0.004, 0.9747, 0.9628], ["O", 0.963, 0.0078, 0.6407], ["O", 0.9073, 0.5289, 0.7291], ["O", 0.112, 0.4374, 0.8293], ["O", 0.8453, 0.9321, 0.8666], ["O", 0.1416, 0.8868, 0.638], ["Si", 0.7806, 0.1476, 0.7104], ["O", 0.2607, 0.787, 0.6672], ["O", 0.5048, 0.3517, 0.8368], ["O", 0.5081, 0.1588, 0.9156], ["O", 0.6475, 0.8609, 0.9608], ["Si", 0.0194, 0.3534, 0.9501], ["Si", 0.7485, 0.4658, 0.9411], ["Si", 0.3876, 0.7079, 0.7192], ["O", 0.4809, 0.8002, 0.6897], ["O", 0.3746, 0.679, 0.6374], ["O", 0.7561, 0.003, 0.7721], ["O", 0.2233, 0.1537, 0.8303]]}, "structure_after_r2scan": {"lattice_angstrom": [[9.228, 5.328, 0.0], [-9.228, 5.328, 0.0], [0.0, 0.0, 45.413]], "sites_fractional": [["Si", 0.0008, 0.5085, 0.6034], ["Si", 0.163, 0.8433, 0.6037], ["Si", 0.9942, 0.0031, 0.6043], ["Si", 0.1676, 0.341, 0.6042], ["Si", 0.3395, 0.6685, 0.6017], ["Si", 0.3335, 0.1751, 0.6058], ["Si", 0.5059, 0.5036, 0.6047], ["Si", 0.6689, 0.8399, 0.6023], ["Si", 0.4984, 0.9975, 0.6041], ["Si", 0.6674, 0.3365, 0.6025], ["Si", 0.8317, 0.6671, 0.6031], ["Si", 0.8352, 0.1723, 0.6018], ["C", 0.1712, 0.6754, 0.5908], ["C", 0.3347, 0.0066, 0.5914], ["C", 0.1648, 0.1694, 0.5914], ["C", 0.3374, 0.5013, 0.5897], ["C", 0.502, 0.8369, 0.5884], ["C", 0.4994, 0.3355, 0.5898], ["C", 0.6672, 0.6715, 0.5898], ["C", 0.8336, 0.0047, 0.588], ["C", 0.6643, 0.1673, 0.5905], ["C", 0.8335, 0.5026, 0.5885], ["C", 0.9957, 0.8363, 0.5898], ["C", 0.0013, 0.3404, 0.5897], ["Si", 0.1675, 0.6686, 0.5485], ["Si", 0.3339, 0.0015, 0.5488], ["Si", 0.1662, 0.1669, 0.5489], ["Si", 0.3346, 0.4997, 0.5482], ["Si", 0.5006, 0.8341, 0.5475], ["Si", 0.4992, 0.3335, 0.5483], ["Si", 0.6664, 0.6673, 0.5482], ["Si", 0.8336, 0.0004, 0.5474], ["Si", 0.6656, 0.1663, 0.5483], ["Si", 0.8333, 0.5003, 0.5477], ["Si", 0.9986, 0.8336, 0.5482], ["Si", 0.0003, 0.3346, 0.5482], ["C", 0.1667, 0.5, 0.5343], ["C", 0.3333, 0.8333, 0.5343], ["C", 0.1667, 1.0, 0.5343], ["C", 0.3333, 0.3333, 0.5343], ["C", 0.5, 0.6667, 0.5343], ["C", 0.5, 0.1667, 0.5343], ["C", 0.6667, 0.5, 0.5343], ["C", 0.8333, 0.8333, 0.5343], ["C", 0.6667, 1.0, 0.5343], ["C", 0.8333, 0.3333, 0.5343], ["C", 0.0, 0.6667, 0.5343], ["C", 0.0, 0.1667, 0.5343], ["Si", 0.1667, 0.5, 0.4926], ["Si", 0.3333, 0.8333, 0.4926], ["Si", 0.1667, 1.0, 0.4926], ["Si", 0.3333, 0.3333, 0.4926], ["Si", 0.5, 0.6667, 0.4926], ["Si", 0.5, 0.1667, 0.4926], ["Si", 0.6667, 0.5, 0.4926], ["Si", 0.8333, 0.8333, 0.4926], ["Si", 0.6667, 1.0, 0.4926], ["Si", 0.8333, 0.3333, 0.4926], ["Si", 0.0, 0.6667, 0.4926], ["Si", 0.0, 0.1667, 0.4926], ["C", 0.1667, 0.6667, 0.4787], ["C", 0.3333, 0.0, 0.4787], ["C", 0.1667, 0.1667, 0.4787], ["C", 0.3333, 0.5, 0.4787], ["C", 0.5, 0.8333, 0.4787], ["C", 0.5, 0.3333, 0.4787], ["C", 0.6667, 0.6667, 0.4787], ["C", 0.8333, 0.0, 0.4787], ["C", 0.6667, 0.1667, 0.4787], ["C", 0.8333, 0.5, 0.4787], ["C", 0.0, 0.8333, 0.4787], ["C", 0.0, 0.3333, 0.4787], ["Si", 0.1667, 0.6667, 0.4371], ["Si", 0.3333, 0.0, 0.4371], ["Si", 0.1667, 0.1667, 0.4371], ["Si", 0.3333, 0.5, 0.4371], ["Si", 0.5, 0.8333, 0.4371], ["Si", 0.5, 0.3333, 0.4371], ["Si", 0.6667, 0.6667, 0.4371], ["Si", 0.8333, 0.0, 0.4371], ["Si", 0.6667, 0.1667, 0.4371], ["Si", 0.8333, 0.5, 0.4371], ["Si", 0.0, 0.8333, 0.4371], ["Si", 0.0, 0.3333, 0.4371], ["C", 1.0, 0.5, 0.4234], ["C", 0.1667, 0.8333, 0.4234], ["C", 0.0, 0.0, 0.4234], ["C", 0.1667, 0.3333, 0.4234], ["C", 0.3333, 0.6667, 0.4234], ["C", 0.3333, 0.1667, 0.4234], ["C", 0.5, 0.5, 0.4234], ["C", 0.6667, 0.8333, 0.4234], ["C", 0.5, 1.0, 0.4234], ["C", 0.6667, 0.3333, 0.4234], ["C", 0.8333, 0.6667, 0.4234], ["C", 0.8333, 0.1667, 0.4234], ["Si", 1.0, 0.5, 0.3817], ["Si", 0.1667, 0.8333, 0.3817], ["Si", 0.0, 0.0, 0.3817], ["Si", 0.1667, 0.3333, 0.3817], ["Si", 0.3333, 0.6667, 0.3817], ["Si", 0.3333, 0.1667, 0.3817], ["Si", 0.5, 0.5, 0.3817], ["Si", 0.6667, 0.8333, 0.3817], ["Si", 0.5, 1.0, 0.3817], ["Si", 0.6667, 0.3333, 0.3817], ["Si", 0.8333, 0.6667, 0.3817], ["Si", 0.8333, 0.1667, 0.3817], ["C", 0.1667, 0.6667, 0.3678], ["C", 0.3333, 0.0, 0.3678], ["C", 0.1667, 0.1667, 0.3678], ["C", 0.3333, 0.5, 0.3678], ["C", 0.5, 0.8333, 0.3678], ["C", 0.5, 0.3333, 0.3678], ["C", 0.6667, 0.6667, 0.3678], ["C", 0.8333, 0.0, 0.3678], ["C", 0.6667, 0.1667, 0.3678], ["C", 0.8333, 0.5, 0.3678], ["C", 0.0, 0.8333, 0.3678], ["C", 0.0, 0.3333, 0.3678], ["H", 0.1667, 0.6667, 0.3442], ["H", 0.3333, 0.0, 0.3442], ["H", 0.1667, 0.1667, 0.3442], ["H", 0.3333, 0.5, 0.3442], ["H", 0.5, 0.8333, 0.3442], ["H", 0.5, 0.3333, 0.3442], ["H", 0.6667, 0.6667, 0.3442], ["H", 0.8333, 0.0, 0.3442], ["H", 0.6667, 0.1667, 0.3442], ["H", 0.8333, 0.5, 0.3442], ["H", 0.0, 0.8333, 0.3442], ["H", 0.0, 0.3333, 0.3442], ["Si", 0.9986, 0.493, 0.0023], ["Si", 0.1648, 0.8256, 0.0007], ["Si", 0.0009, 0.9921, 0.9975], ["Si", 0.1673, 0.3314, 0.0004], ["Si", 0.3254, 0.6583, 0.0011], ["Si", 0.3376, 0.1632, 0.9995], ["Si", 0.4968, 0.4971, 0.9991], ["Si", 0.6654, 0.8357, 0.9962], ["Si", 0.4993, 0.9971, 0.0064], ["Si", 0.6636, 0.3333, 0.0015], ["Si", 0.8337, 0.6537, 0.997], ["Si", 0.8442, 0.1692, 0.9991], ["C", 0.1637, 0.6626, 0.0153], ["C", 0.3313, 0.9944, 0.0145], ["C", 0.1676, 0.1621, 0.0121], ["C", 0.3334, 0.4977, 0.0143], ["C", 0.4977, 0.8284, 0.0131], ["C", 0.4973, 0.3315, 0.0146], ["C", 0.6687, 0.6668, 0.0102], ["C", 0.8341, 0.9969, 0.0117], ["C", 0.6692, 0.1647, 0.0123], ["C", 0.8326, 0.4946, 0.015], ["C", 0.9979, 0.8252, 0.0126], ["C", 0.0022, 0.3305, 0.0161], ["Si", 0.1654, 0.6656, 0.0561], ["Si", 0.3323, 0.9988, 0.0563], ["Si", 0.1668, 0.1661, 0.0545], ["Si", 0.3329, 0.4991, 0.0555], ["Si", 0.4997, 0.832, 0.0558], ["Si", 0.4989, 0.3337, 0.0555], ["Si", 0.668, 0.6674, 0.0538], ["Si", 0.834, 0.9992, 0.0542], ["Si", 0.6679, 0.1668, 0.0557], ["Si", 0.8333, 0.4999, 0.0557], ["Si", 0.9987, 0.8309, 0.0546], ["Si", 0.0006, 0.3326, 0.0562], ["C", 0.1667, 0.5, 0.0692], ["C", 0.3333, 0.8333, 0.0692], ["C", 0.1667, 1.0, 0.0692], ["C", 0.3333, 0.3333, 0.0692], ["C", 0.5, 0.6667, 0.0692], ["C", 0.5, 0.1667, 0.0692], ["C", 0.6667, 0.5, 0.0692], ["C", 0.8333, 0.8333, 0.0692], ["C", 0.6667, 1.0, 0.0692], ["C", 0.8333, 0.3333, 0.0692], ["C", 0.0, 0.6667, 0.0692], ["C", 0.0, 0.1667, 0.0692], ["Si", 0.1667, 0.5, 0.1109], ["Si", 0.3333, 0.8333, 0.1109], ["Si", 0.1667, 1.0, 0.1109], ["Si", 0.3333, 0.3333, 0.1109], ["Si", 0.5, 0.6667, 0.1109], ["Si", 0.5, 0.1667, 0.1109], ["Si", 0.6667, 0.5, 0.1109], ["Si", 0.8333, 0.8333, 0.1109], ["Si", 0.6667, 1.0, 0.1109], ["Si", 0.8333, 0.3333, 0.1109], ["Si", 0.0, 0.6667, 0.1109], ["Si", 0.0, 0.1667, 0.1109], ["C", 0.1667, 0.6667, 0.1248], ["C", 0.3333, 0.0, 0.1248], ["C", 0.1667, 0.1667, 0.1248], ["C", 0.3333, 0.5, 0.1248], ["C", 0.5, 0.8333, 0.1248], ["C", 0.5, 0.3333, 0.1248], ["C", 0.6667, 0.6667, 0.1248], ["C", 0.8333, 0.0, 0.1248], ["C", 0.6667, 0.1667, 0.1248], ["C", 0.8333, 0.5, 0.1248], ["C", 0.0, 0.8333, 0.1248], ["C", 0.0, 0.3333, 0.1248], ["Si", 0.1667, 0.6667, 0.1663], ["Si", 0.3333, 0.0, 0.1663], ["Si", 0.1667, 0.1667, 0.1663], ["Si", 0.3333, 0.5, 0.1663], ["Si", 0.5, 0.8333, 0.1663], ["Si", 0.5, 0.3333, 0.1663], ["Si", 0.6667, 0.6667, 0.1663], ["Si", 0.8333, 0.0, 0.1663], ["Si", 0.6667, 0.1667, 0.1663], ["Si", 0.8333, 0.5, 0.1663], ["Si", 0.0, 0.8333, 0.1663], ["Si", 0.0, 0.3333, 0.1663], ["C", 1.0, 0.5, 0.1801], ["C", 0.1667, 0.8333, 0.1801], ["C", 0.0, 0.0, 0.1801], ["C", 0.1667, 0.3333, 0.1801], ["C", 0.3333, 0.6667, 0.1801], ["C", 0.3333, 0.1667, 0.1801], ["C", 0.5, 0.5, 0.1801], ["C", 0.6667, 0.8333, 0.1801], ["C", 0.5, 1.0, 0.1801], ["C", 0.6667, 0.3333, 0.1801], ["C", 0.8333, 0.6667, 0.1801], ["C", 0.8333, 0.1667, 0.1801], ["Si", 1.0, 0.5, 0.2218], ["Si", 0.1667, 0.8333, 0.2218], ["Si", 0.0, 0.0, 0.2218], ["Si", 0.1667, 0.3333, 0.2218], ["Si", 0.3333, 0.6667, 0.2218], ["Si", 0.3333, 0.1667, 0.2218], ["Si", 0.5, 0.5, 0.2218], ["Si", 0.6667, 0.8333, 0.2218], ["Si", 0.5, 1.0, 0.2218], ["Si", 0.6667, 0.3333, 0.2218], ["Si", 0.8333, 0.6667, 0.2218], ["Si", 0.8333, 0.1667, 0.2218], ["C", 0.1667, 0.6667, 0.2357], ["C", 0.3333, 0.0, 0.2357], ["C", 0.1667, 0.1667, 0.2357], ["C", 0.3333, 0.5, 0.2357], ["C", 0.5, 0.8333, 0.2357], ["C", 0.5, 0.3333, 0.2357], ["C", 0.6667, 0.6667, 0.2357], ["C", 0.8333, 0.0, 0.2357], ["C", 0.6667, 0.1667, 0.2357], ["C", 0.8333, 0.5, 0.2357], ["C", 0.0, 0.8333, 0.2357], ["C", 0.0, 0.3333, 0.2357], ["H", 0.1667, 0.6667, 0.2592], ["H", 0.3333, 0.0, 0.2592], ["H", 0.1667, 0.1667, 0.2592], ["H", 0.3333, 0.5, 0.2592], ["H", 0.5, 0.8333, 0.2592], ["H", 0.5, 0.3333, 0.2592], ["H", 0.6667, 0.6667, 0.2592], ["H", 0.8333, 0.0, 0.2592], ["H", 0.6667, 0.1667, 0.2592], ["H", 0.8333, 0.5, 0.2592], ["H", 0.0, 0.8333, 0.2592], ["H", 0.0, 0.3333, 0.2592], ["O", 0.0484, 0.7353, 0.6906], ["O", 0.6226, 0.3268, 0.7367], ["O", 0.4321, 0.5522, 0.9095], ["O", 0.7872, 0.4326, 0.8289], ["O", 0.8857, 0.1999, 0.9644], ["O", 0.2967, 0.3568, 0.8659], ["Si", 0.1775, 0.8744, 0.6725], ["O", 0.6829, 0.0909, 0.9311], ["O", 0.6596, 0.2918, 0.8755], ["O", 0.7965, 0.364, 0.922], ["Si", 0.1012, 0.5329, 0.8958], ["O", 0.5864, 0.1554, 0.8236], ["Si", 0.919, 0.0958, 0.7622], ["O", 0.3006, 0.376, 0.8062], ["O", 0.3439, 0.703, 0.8207], ["Si", 0.5105, 0.3151, 0.7624], ["Si", 0.4243, 0.8123, 0.6584], ["O", 0.6809, 0.8666, 0.6388], ["Si", 0.4809, 0.4596, 0.9291], ["Si", 0.161, 0.9707, 0.8284], ["Si", 0.704, 0.9457, 0.8719], ["O", 0.1617, 0.212, 0.6863], ["O", 0.5825, 0.5802, 0.7375], ["O", 0.4329, 0.3438, 0.6924], ["O", 0.0918, 0.9065, 0.8602], ["O", 0.0021, 0.5323, 0.6382], ["O", 0.1767, 0.365, 0.639], ["O", 0.5965, 0.4552, 0.7838], ["O", 0.9858, 0.9937, 0.7547], ["Si", 0.174, 0.5876, 0.8147], ["O", 0.2222, 0.0066, 0.9187], ["O", 0.1539, 0.6703, 0.9185], ["O", 0.3347, 0.1926, 0.6419], ["O", 0.7317, 0.1075, 0.8788], ["O", 0.1577, 0.3447, 0.9648], ["O", 0.8069, 0.7261, 0.7722], ["Si", 0.5966, 0.9192, 0.9321], ["Si", 0.9756, 0.8527, 0.7711], ["Si", 0.2648, 0.7529, 0.9445], ["O", 0.6279, 0.0419, 0.729], ["O", 0.3661, 0.2937, 0.9225], ["O", 0.9128, 0.1841, 0.7336], ["Si", 0.3677, 0.1454, 0.9288], ["O", 0.3019, 0.9575, 0.819], ["Si", 0.4397, 0.4458, 0.7212], ["O", 0.2397, 0.6996, 0.7248], ["O", 0.5002, 0.7742, 0.7456], ["O", 0.6447, 0.4993, 0.9215], ["Si", 0.5935, 0.9393, 0.7579], ["Si", 0.9193, 0.5686, 0.8455], ["O", 0.0871, 0.4624, 0.6892], ["Si", 0.3354, 0.3055, 0.8352], ["O", 0.0196, 0.2147, 0.7866], ["Si", 0.7566, 0.4044, 0.7135], ["O", 0.0018, 0.4788, 0.9665], ["O", 0.6111, 0.881, 0.8412], ["Si", 0.9273, 0.8264, 0.8735], ["O", 0.6128, 0.851, 0.9015], ["Al", 0.0802, 0.5967, 0.6714], ["O", 0.3756, 0.3239, 0.7468], ["O", 0.1697, 0.5144, 0.7817], ["Si", 0.8219, 0.0137, 0.6525], ["Si", 0.6757, 0.1995, 0.9034], ["O", 0.0728, 0.8022, 0.7541], ["Si", 0.6325, 0.304, 0.8417], ["Si", 0.3655, 0.5225, 0.8764], ["Si", 0.4538, 0.0559, 0.8019], ["O", 0.4362, 0.1637, 0.7792], ["Si", 0.636, 0.6166, 0.773], ["O", 0.2988, 0.6511, 0.9659], ["O", 0.9345, 0.8001, 0.9083], ["O", 0.8351, 0.1588, 0.6376], ["O", 0.4889, 0.9659, 0.6406], ["O", 0.8427, 0.6179, 0.9615], ["O", 0.5389, 0.5042, 0.6407], ["O", 0.6554, 0.3465, 0.9667], ["O", 0.4886, 0.6124, 0.8523], ["O", 0.4262, 0.8783, 0.9374], ["O", 0.3611, 0.1413, 0.9656], ["Al", 0.059, 0.897, 0.9346], ["O", 0.7712, 0.2733, 0.6979], ["O", 0.7182, 0.4898, 0.6876], ["O", 0.35, 0.5271, 0.7113], ["O", 0.4803, 0.4955, 0.964], ["O", 0.1713, 0.8176, 0.9636], ["O", 0.6711, 0.3527, 0.6383], ["O", 0.9778, 0.5254, 0.8749], ["O", 0.5661, 0.6839, 0.7963], ["O", 0.8559, 0.6729, 0.8553], ["O", 0.8156, 0.6458, 0.639], ["O", 0.0617, 0.6434, 0.8231], ["Si", 0.1454, 0.366, 0.7992], ["O", 0.2457, 0.5726, 0.8778], ["Si", 0.2988, 0.1966, 0.677], ["Si", 0.5053, 0.7233, 0.8261], ["O", 0.4938, 0.9545, 0.7824], ["O", 0.2624, 0.0313, 0.6876], ["O", 0.8, 0.0349, 0.6866], ["O", 0.033, 0.899, 0.8044], ["O", 0.0541, 0.3877, 0.916], ["Si", 0.682, 0.4971, 0.6535], ["Al", 0.0674, 0.679, 0.7299], ["Al", 0.1568, 0.3641, 0.6762], ["O", 0.0047, 0.9709, 0.9626], ["O", 0.9619, 0.0021, 0.6404], ["O", 0.9049, 0.5174, 0.7288], ["O", 0.1075, 0.4237, 0.8298], ["O", 0.8424, 0.9178, 0.8686], ["O", 0.1406, 0.8781, 0.6383], ["Si", 0.7782, 0.1365, 0.711], ["O", 0.2593, 0.7774, 0.6675], ["O", 0.4988, 0.3358, 0.8373], ["O", 0.5073, 0.1522, 0.9154], ["O", 0.6456, 0.856, 0.961], ["Si", 0.0185, 0.349, 0.9502], ["Si", 0.7485, 0.462, 0.9408], ["Si", 0.3855, 0.6972, 0.719], ["O", 0.4792, 0.7909, 0.6896], ["O", 0.3751, 0.6741, 0.6371], ["O", 0.751, 0.9882, 0.7725], ["O", 0.2166, 0.1395, 0.8311]]}, "definitions": "The barrier for holes is the channel's valence edge less the insulator's, and that for electrons is the insulator's conduction edge less the channel's. By our own rule, the glass's valence edge passes over one filled level for every 20 anions, which in oxides usually puts it 0.2 to 0.7 eV under the highest, and with nitrogen can put it further. Its conduction edge passes over up to as many empty levels that are spread over fewer than ten atoms.", "run_times": ["r²SCAN and HSE06 on the channel's crystal (8 atoms): 8 s on 16 vCPUs (Intel Xeon).", "melt, quench and vibrations of the glass with PET-MAD, 6 runs (118 atoms): 2,426 to 2,746 s each on 4 vCPUs (AMD EPYC).", "r²SCAN relaxation of the glass in the DFT code, 6 runs (118 atoms): 82 to 181 s each on 16 vCPUs (AMD EPYC, Intel Xeon).", "levels of the glass in the DFT code, once with HSE06 and twice with dielectric-dependent PBE0, 6 runs (118 atoms): 219 to 574 s each on 16 vCPUs (AMD EPYC, Intel Xeon).", "melt and quench of the insulator on the channel with PET-MAD, 10 runs (289 atoms): 1,073 to 1,762 s each on 16 vCPUs (AMD EPYC).", "r²SCAN relaxation of the stack in the DFT code, 10 runs (385 atoms): 147 to 280 s each on 16 vCPUs (AMD EPYC)."]}